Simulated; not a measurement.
{"formula": "Rb2LiAsO4", "space_group": "Cmc2_1", "property": "infrared spectrum", "method": {"name": "r²SCAN, from the harmonic vibrations at Γ and the Born charges", "program": "dft", "known_error": "In our tests of r²SCAN on 200 measured infrared and Raman lines of 41 crystals, half of the frequencies were within 1.6% and nine in ten within 7%, soft ones worst, but no intensity was compared with a measurement."}, "notes": ["By symmetry, the optical modes are 9A2, seen in Raman spectra alone; and 14A1 + 8B1 + 14B2, seen in both Raman and infrared spectra.", "Only a few kinds of bond are examined in naming a mode's motion, so it may also stretch others.", "The lines are at their harmonic, transverse frequencies. Stability away from Γ wasn't calculated. Intensities are areas, averaged over directions and for a mole of the formula as it's written. A relative one has the largest as 100, and is null where symmetry forbids the line. Brackets give the direction of the field that is absorbed. Only the main shares of the kinetic energy are given.", "The remaining notes are on the crystal's structure and ground state.", "The gap in r²SCAN is typically 20 to 30% too narrow, by our tests."], "structure": {"cell": {"a": 5.803, "b": 11.713, "c": 7.876}, "sites": [["Rb", "4a", 0, 0.0583, 0], ["Rb", "4a", 0, 0.3962, 0.1483], ["Li", "4a", 0, 0.2039, 0.4192], ["As", "4a", 0, 0.3103, 0.7055], ["O", "4a", 0, 0.1666, 0.6732], ["O", "4a", 0, 0.3665, 0.5062], ["O", "8b", 0.2373, 0.355, 0.8107]], "relaxed_in": "r²SCAN", "starting_structure": "a measured one from the Crystallography Open Database"}, "values": {"infrared_active_lines": 36, "strongest_line_cm-1": 819, "its_intensity_km_per_mol": 578, "total_intensity_km_per_mol": 2911, "highest_polar_longitudinal_frequency_cm-1": 875, "lines": [{"frequency_cm-1": 50, "symmetry": "A2", "relative_intensity": null, "raman_active": true, "kinetic_energy": "Rb 75%, O 23%"}, {"frequency_cm-1": 61, "symmetry": "A1 (∥ c)", "relative_intensity": 0, "raman_active": true, "kinetic_energy": "Rb 89%"}, {"frequency_cm-1": 65, "symmetry": "A2", "relative_intensity": null, "raman_active": true, "kinetic_energy": "O 43%, Rb 30%, As 23%"}, {"frequency_cm-1": 72, "symmetry": "B2 (∥ b)", "relative_intensity": 0, "raman_active": true, "kinetic_energy": "Rb 97%"}, {"frequency_cm-1": 75, "symmetry": "A1 (∥ c)", "relative_intensity": 0, "raman_active": true, "kinetic_energy": "Rb 98%"}, {"frequency_cm-1": 86, "symmetry": "A1 (∥ c)", "relative_intensity": 0, "raman_active": true, "kinetic_energy": "Rb 97%"}, {"frequency_cm-1": 89, "symmetry": "A2", "relative_intensity": null, "raman_active": true, "kinetic_energy": "Rb 67%, O 26%"}, {"frequency_cm-1": 90, "symmetry": "B1 (∥ a)", "relative_intensity": 4, "raman_active": true, "kinetic_energy": "Rb 66%, O 23%"}, {"frequency_cm-1": 93, "symmetry": "B1 (∥ a)", "relative_intensity": 8, "raman_active": true, "kinetic_energy": "Rb 51%, O 34%"}, {"frequency_cm-1": 93, "symmetry": "B2 (∥ b)", "relative_intensity": 1, "raman_active": true, "kinetic_energy": "Rb 94%"}, {"frequency_cm-1": 94, "symmetry": "B2 (∥ b)", "relative_intensity": 15, "raman_active": true, "kinetic_energy": "Rb 49%, O 28%, As 23%"}, {"frequency_cm-1": 100, "symmetry": "B2 (∥ b)", "relative_intensity": 0, "raman_active": true, "kinetic_energy": "Rb 96%"}, {"frequency_cm-1": 105, "symmetry": "B1 (∥ a)", "relative_intensity": 1, "raman_active": true, "kinetic_energy": "O 80%, Rb 17%", "motion": "turns AsO₄ groups"}, {"frequency_cm-1": 107, "symmetry": "A1 (∥ c)", "relative_intensity": 12, "raman_active": true, "kinetic_energy": "Rb 50%, As 26%, O 22%"}, {"frequency_cm-1": 114, "symmetry": "A1 (∥ c)", "relative_intensity": 2, "raman_active": true, "kinetic_energy": "O 47%, As 45%", "motion": "shifts AsO₄ groups"}, {"frequency_cm-1": 126, "symmetry": "A2", "relative_intensity": null, "raman_active": true, "kinetic_energy": "O 64%, Rb 24%"}, {"frequency_cm-1": 132, "symmetry": "B1 (∥ a)", "relative_intensity": 0, "raman_active": true, "kinetic_energy": "O 84%", "motion": "turns AsO₄ groups"}, {"frequency_cm-1": 150, "symmetry": "A2", "relative_intensity": null, "raman_active": true, "kinetic_energy": "O 78%, As 16%", "motion": "turns AsO₄ groups"}, {"frequency_cm-1": 150, "symmetry": "B2 (∥ b)", "relative_intensity": 0, "raman_active": true, "kinetic_energy": "As 54%, O 40%", "motion": "shifts AsO₄ groups"}, {"frequency_cm-1": 174, "symmetry": "A1 (∥ c)", "relative_intensity": 0, "raman_active": true, "kinetic_energy": "O 84%", "motion": "turns AsO₄ groups"}, {"frequency_cm-1": 199, "symmetry": "B2 (∥ b)", "relative_intensity": 0, "raman_active": true, "kinetic_energy": "O 92%", "motion": "turns AsO₄ groups"}, {"frequency_cm-1": 295, "symmetry": "A2", "relative_intensity": null, "raman_active": true, "kinetic_energy": "O 94%", "motion": "bends AsO₄ groups"}, {"frequency_cm-1": 307, "symmetry": "B1 (∥ a)", "relative_intensity": 0, "raman_active": true, "kinetic_energy": "O 97%", "motion": "bends AsO₄ groups"}, {"frequency_cm-1": 328, "symmetry": "A1 (∥ c)", "relative_intensity": 7, "raman_active": true, "kinetic_energy": "O 83%", "motion": "bends AsO₄ groups"}, {"frequency_cm-1": 329, "symmetry": "B2 (∥ b)", "relative_intensity": 0, "raman_active": true, "kinetic_energy": "Li 57%, O 30%"}, {"frequency_cm-1": 358, "symmetry": "A1 (∥ c)", "relative_intensity": 2, "raman_active": true, "kinetic_energy": "Li 69%, O 24%"}, {"frequency_cm-1": 359, "symmetry": "A2", "relative_intensity": null, "raman_active": true, "kinetic_energy": "O 79%", "motion": "bends AsO₄ groups"}, {"frequency_cm-1": 359, "symmetry": "B2 (∥ b)", "relative_intensity": 0, "raman_active": true, "kinetic_energy": "O 85%", "motion": "bends AsO₄ groups"}, {"frequency_cm-1": 376, "symmetry": "B1 (∥ a)", "relative_intensity": 44, "raman_active": true, "kinetic_energy": "O 76%, As 22%", "motion": "bends AsO₄ groups"}, {"frequency_cm-1": 385, "symmetry": "A1 (∥ c)", "relative_intensity": 43, "raman_active": true, "kinetic_energy": "O 69%, As 16%", "motion": "bends AsO₄ groups"}, {"frequency_cm-1": 408, "symmetry": "A1 (∥ c)", "relative_intensity": 16, "raman_active": true, "kinetic_energy": "O 71%, Li 17%", "motion": "bends AsO₄ groups"}, {"frequency_cm-1": 413, "symmetry": "B2 (∥ b)", "relative_intensity": 20, "raman_active": true, "kinetic_energy": "O 50%, Li 39%", "motion": "bends AsO₄ groups"}, {"frequency_cm-1": 431, "symmetry": "B2 (∥ b)", "relative_intensity": 4, "raman_active": true, "kinetic_energy": "O 82%, As 17%", "motion": "bends AsO₄ groups"}, {"frequency_cm-1": 490, "symmetry": "B1 (∥ a)", "relative_intensity": 20, "raman_active": true, "kinetic_energy": "Li 88%"}, {"frequency_cm-1": 511, "symmetry": "A2", "relative_intensity": null, "raman_active": true, "kinetic_energy": "Li 77%"}, {"frequency_cm-1": 515, "symmetry": "B2 (∥ b)", "relative_intensity": 23, "raman_active": true, "kinetic_energy": "Li 87%"}, {"frequency_cm-1": 529, "symmetry": "A1 (∥ c)", "relative_intensity": 13, "raman_active": true, "kinetic_energy": "Li 76%"}, {"frequency_cm-1": 780, "symmetry": "A1 (∥ c)", "relative_intensity": 11, "raman_active": true, "kinetic_energy": "O 80%, As 20%", "motion": "stretches As–O antisymmetrically"}, {"frequency_cm-1": 787, "symmetry": "B2 (∥ b)", "relative_intensity": 72, "raman_active": true, "kinetic_energy": "O 81%, As 18%", "motion": "stretches As–O antisymmetrically"}, {"frequency_cm-1": 795, "symmetry": "A1 (∥ c)", "relative_intensity": 43, "raman_active": true, "kinetic_energy": "O 87%", "motion": "stretches As–O"}, {"frequency_cm-1": 807, "symmetry": "B2 (∥ b)", "relative_intensity": 0, "raman_active": true, "kinetic_energy": "O 89%", "motion": "stretches As–O"}, {"frequency_cm-1": 819, "symmetry": "B1 (∥ a)", "relative_intensity": 100, "raman_active": true, "kinetic_energy": "O 80%, As 19%", "motion": "stretches As–O antisymmetrically"}, {"frequency_cm-1": 820, "symmetry": "A2", "relative_intensity": null, "raman_active": true, "kinetic_energy": "O 80%, As 20%", "motion": "stretches As–O antisymmetrically"}, {"frequency_cm-1": 834, "symmetry": "A1 (∥ c)", "relative_intensity": 32, "raman_active": true, "kinetic_energy": "O 92%", "motion": "stretches As–O"}, {"frequency_cm-1": 862, "symmetry": "B2 (∥ b)", "relative_intensity": 8, "raman_active": true, "kinetic_energy": "O 84%", "motion": "stretches As–O"}]}, "ground_state": {"method": "r²SCAN", "program": "dft", "energy_above_hull_meV_per_atom": 0, "magnetic_order": "none"}, "notes_on_the_results": {"notes": ["The Born charges, as means over directions and each element's atoms, are 1.24 for Rb, 1.01 for Li, 2.94 for As and −1.61 for O. A line's dipole needn't follow from the mean Born charges, since their principal values run from −2.29 to −1.23 for O."]}, "run_times": {"this_property": ["r²SCAN DFPT Γ-point phonons, permittivity and Born charges with their ground state (16 atoms, 45 k-points, further k-points of its own for the field's response): 51 s on 16 vCPUs (Intel Xeon)."]}}